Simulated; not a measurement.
{"material": "amorphous HfAl₂O₅", "defect": "interstitial H", "method": "These results are calculated by density functional theory, in the hybrid HSE06 unless a key names another functional. The film is modelled by 6 periodic cells, with no surface, which were chosen from 8 for a low energy and a wide gap. First the learned potential PET-MAD-S 1.6 quenched them from the melt at about 70 K/ps, with springs to keep hot anions from pairing. r²SCAN then aged each by keeping whichever of over 100 local disturbances lowered it, and r²SCAN+rVV10 relaxed it to zero stress. Plain r²SCAN then relaxed its atoms once more. Each site is a random hollow of a cell. The film only relaxes about the defect, and isn't melted or annealed with it, so an impurity that was there during growth may be bonded otherwise. The search can move the defect by a bond or more, and to another place at each charge. Our plane-wave PAW DFT code relaxed each charge at fixed volume and spin, first in r²SCAN (500 eV) from distorted starts and from the neighbouring charges' structures, and then in HSE06 (450 eV) from the best of those, at the k-point (¼, ¼, ¼), with Γ too for the band edges. Spin–orbit coupling and zero-point motion are left out. Charged cells have Kumagai and Oba's correction, and vertical levels that of Gake et al., both in our own code, with the film's dielectric constants from perturbation theory in r²SCAN, at Γ in one to three of its cells.", "known_error": "In our tests, mostly on vacancies, H and main-group guests in oxides and nitrides, a site's thermodynamic level in HSE06 moved by 0.05 eV in VASP at the same structures (root mean square), by 0.2 in a cell four times as large, and by 0.2 with 60% more starts, which moved a mean of six sites by 0.1. Most hardly moved, and a few by 1 eV or more. Those starts moved HSE06's vertical levels by 0.4 eV, and formation energies in both HSE06 and r²SCAN by 0.2, apart from two sites in Si₃N₄. Where we compared them, HSE06's gaps of such cells lay from about 1.5 eV under measured ones (SiO₂ and AlN) to about 1 over (Nb₂O₅), so whether a level near an edge is in a real film's gap isn't settled.", "check_against_measurements": "In HSE06, eleven vertical levels in amorphous oxides were 0.9 eV from measured absorption, photoemission and detrapping energies (root mean square), which misses our bar of 0.6, though an absorption also has the attraction that these leave out. The error in a change was 1.2 eV, against 2.1 for predicting none. HSE06's thermodynamic levels in two silicate glasses failed against redox potentials in melts: under 80% of pairs were in order, and changes were worse than predicting none. A melt compensates each charge and these cells don't, and the errors follow the defect's charge, by about 1 eV for each unit.", "definitions": "A level is the Fermi level at which two relaxed charges are equal in energy, whatever barrier lies between them. A vertical level keeps the atoms of its first charge, and has no attraction between electron and hole. Each method's edges are its own highest filled and lowest empty levels of the same cell with nothing added. They can be tail states, and they and the film's own traps can lie on the miscoordinated atoms that a fast quench leaves. U is the level at which a charge gains an electron less that at which it loses one. It is given only at sites where every carrier is on or beside the defect, so its mean needn't be the difference of the mean levels. A carrier counts as spread if under about half of it lies in a sphere of 15 atoms' volume. So small a cell can't hold a shallow, hydrogen-like state. A state with no unpaired electron is spin-restricted. Each method has its own state of each charge, which is the lowest that it found, except that one with a spread carrier has to be 0.7 eV lower to count, and one with a carrier trapped elsewhere 0.5 eV. Charges that weren't tried can be lower, as the film itself can trap further carriers. A bond is any contact within 0.45 Å of the covalent radii's sum that no third atom bridges at over 80°. Formation energies have the Fermi level at the method's own valence edge, and exchange atoms with H₂ molecules. They leave out what the glass itself gained, where undoing the defect shows a gain. An atom's spin or share is that in its Voronoi cell.", "charges_tried": ["+1", "0", "−1"], "site": "10 of 12", "place_angstrom": [10.27, 7.09, 10.3], "the_host_cells_atoms_by_number_of_bonds_in_r2scan": {"Al": {"4": 11, "5": 14, "6": 3}, "Hf": {"5": 1, "6": 5, "7": 7, "8": 1}, "O": {"3": 56, "4": 14}}, "structure_before_relaxing_made_from_the_r2scan_host": {"lattice_angstrom": [[10.934, -0.14, -0.253], [-0.141, 10.723, 0.307], [-0.256, 0.307, 10.741]], "positions_angstrom": {"Al1": [0.9, 2.64, 5.91], "Al2": [6.84, 1.38, 4.79], "Al3": [3.0, 7.56, 7.32], "Al4": [10.13, 5.94, 3.9], "Al5": [8.46, 6.09, 8.1], "Al6": [3.9, 10.09, 0.85], "Al7": [1.89, 6.0, 2.63], "Al8": [7.35, 5.9, 5.12], "Al9": [3.39, 3.3, 1.44], "Al10": [8.33, 7.01, 1.86], "Al11": [2.04, 9.38, 3.43], "Al12": [5.08, 3.22, 9.23], "Al13": [4.95, 5.26, 10.71], "Al14": [5.94, 6.22, 2.27], "Al15": [8.97, 0.22, 1.01], "Al16": [9.82, 8.04, 5.86], "Al17": [10.55, 1.04, 7.69], "Al18": [1.89, 9.73, 9.58], "Al19": [10.2, 8.96, 8.16], "Al20": [4.28, 7.53, 0.59], "Al21": [4.8, 0.83, 2.6], "Al22": [3.01, 4.69, 5.43], "Al23": [5.06, 3.91, 3.64], "Al24": [5.84, 6.25, 7.98], "Al25": [6.7, 0.94, -0.03], "Al26": [0.56, 5.75, 6.93], "Al27": [4.24, 2.04, 6.36], "Al28": [8.37, 3.32, 3.87], "Hf29": [4.0, 7.22, 4.4], "Hf30": [5.2, 9.39, 6.72], "Hf31": [0.33, 3.38, 2.32], "Hf32": [2.12, 2.41, 9.11], "Hf33": [7.44, 0.82, 7.65], "Hf34": [1.56, 6.05, 10.22], "Hf35": [10.25, 0.5, 3.95], "Hf36": [8.27, 3.82, 0.59], "Hf37": [10.69, 8.16, 0.79], "Hf38": [6.69, 8.68, 10.14], "Hf39": [0.94, 0.61, 0.81], "Hf40": [10.09, 3.58, 8.93], "Hf41": [7.44, 9.19, 4.22], "Hf42": [1.86, 10.45, 6.56], "O43": [3.47, 10.21, 2.67], "O44": [1.66, 6.58, 8.1], "O45": [9.22, 10.41, 8.23], "O46": [0.13, 1.85, 9.86], "O47": [1.21, 11.11, 8.51], "O48": [4.93, 4.64, 1.82], "O49": [6.63, 3.05, 3.89], "O50": [6.11, 0.31, 3.58], "O51": [8.25, 7.4, 5.01], "O52": [1.39, 4.44, 6.02], "O53": [7.1, 5.65, 6.84], "O54": [1.16, 10.37, 4.58], "O55": [1.91, 2.19, 1.54], "O56": [6.97, 10.4, 6.09], "O57": [7.01, 7.81, 2.64], "O58": [2.44, 1.8, 5.98], "O59": [3.19, 5.27, 3.77], "O60": [5.22, 0.73, 0.87], "O61": [6.11, 3.84, 10.69], "O62": [9.22, 3.45, 2.39], "O63": [10.06, 10.07, 0.39], "O64": [6.19, 1.78, 9.06], "O65": [8.75, 7.68, 0.3], "O66": [9.27, 7.61, 7.56], "O67": [0.29, 8.8, 9.83], "O68": [1.02, 6.71, 1.07], "O69": [3.43, 6.35, 10.47], "O70": [-0.01, 1.0, 6.14], "O71": [8.74, 4.92, 4.53], "O72": [2.76, 9.15, 8.17], "O73": [6.19, 1.91, 6.39], "O74": [0.29, 9.06, 6.97], "O75": [4.41, 7.23, 2.35], "O76": [7.53, 10.19, 0.2], "O77": [0.53, 2.8, 7.7], "O78": [6.3, 9.81, 8.47], "O79": [2.5, 0.6, 10.35], "O80": [4.18, 0.24, 6.24], "O81": [8.42, 4.79, 9.39], "O82": [3.49, 6.19, 6.14], "O83": [5.21, 9.02, 0.2], "O84": [3.61, 3.36, 10.44], "O85": [7.11, 7.07, 8.9], "O86": [5.04, 4.98, 8.83], "O87": [10.49, 1.15, 1.88], "O88": [10.36, 3.62, 0.23], "O89": [-0.1, 6.77, 5.61], "O90": [3.15, 8.67, 5.77], "O91": [0.32, 2.59, 4.22], "O92": [8.98, 2.14, 7.96], "O93": [8.61, 1.71, 4.59], "O94": [10.08, 5.15, 7.61], "O95": [7.62, 5.42, 1.79], "O96": [0.99, 9.52, 2.05], "O97": [8.11, 1.76, 0.65], "O98": [5.64, 8.34, 5.02], "O99": [4.2, 2.47, 2.83], "O100": [4.32, 3.54, 5.32], "O101": [2.15, 4.62, 1.44], "O102": [9.31, 9.54, 5.07], "O103": [4.77, 7.62, 7.74], "O104": [9.88, 7.18, 2.62], "O105": [5.92, 6.62, 0.36], "O106": [5.86, 5.68, 4.08], "O107": [2.15, 7.62, 3.52], "O108": [1.23, 4.25, 9.55], "O109": [3.85, 2.57, 8.04], "O110": [8.52, 10.3, 2.91], "O111": [0.46, 5.19, 3.32], "O112": [2.63, 8.92, 11.02], "H113": [10.27, 7.09, 10.3]}}, "gap_in_hse06_ev": 5.54, "gap_in_r2scan_ev": 4.41, "levels": [{"charges": "+1/0", "above_valence_edge_in_hse06_ev": 4.71, "below_conduction_edge_in_hse06_ev": 0.82, "above_valence_edge_in_r2scan_ev": 3.78}, {"charges": "0/−1", "above_valence_edge_in_hse06_ev": 1.47, "below_conduction_edge_in_hse06_ev": 4.07, "above_valence_edge_in_r2scan_ev": 0.61}, {"charges": "+1/−1", "above_valence_edge_in_hse06_ev": 3.09, "below_conduction_edge_in_hse06_ev": 2.45, "above_valence_edge_in_r2scan_ev": 2.19}], "vertical_levels": [{"from_charge": "0", "to_charge": "+1", "above_valence_edge_in_hse06_ev": 2.94, "below_conduction_edge_in_hse06_ev": 2.59}, {"from_charge": "0", "to_charge": "−1", "above_valence_edge_in_hse06_ev": 5.76, "below_conduction_edge_in_hse06_ev": -0.23, "notes_on_hse06": ["Here it lies within the conduction band."]}, {"from_charge": "−1", "to_charge": "0", "above_valence_edge_in_hse06_ev": -0.01, "below_conduction_edge_in_hse06_ev": 5.54, "notes_on_hse06": ["Here it lies within the valence band."]}], "u_by_charge_in_hse06_ev": {"0": -3.25}, "states_in_hse06": [{"charge": "+1", "unpaired_electrons": 0, "carriers": "on or beside the defect", "lowest_of_the_charges_tried_at_fermi_levels": "below 3.09 eV", "formation_energy_in_hse06_ev": -2.6, "formation_energy_in_r2scan_ev": -1.7, "correction_included_in_hse06_ev": 0.15, "bonds_of_the_added_H": "O at 0.98 Å", "other_minima": [{"uncorrected_energy_over_this_in_hse06_ev": 0.15, "unpaired_electrons": 0}, {"uncorrected_energy_over_this_in_hse06_ev": 0.26, "unpaired_electrons": 0}], "unpaired_electrons_tried_in_either_method": [0], "starts": {"HSE06": 3, "r²SCAN": 25}, "largest_force_ev_per_angstrom": 0.016, "relaxed_positions_of_atoms_that_moved_over_0.15_angstrom": {"Al7": [2.01, 5.86, 2.88], "Al22": [3.1, 4.65, 5.56], "Hf34": [1.61, 6.02, 10.04], "O59": [3.29, 5.18, 3.87], "O67": [0.26, 8.95, 9.82], "O68": [0.21, 6.38, 0.3], "O101": [2.13, 4.81, 1.44], "H113": [10.43, 5.72, 11.05]}}, {"charge": "0", "unpaired_electrons": 1, "carriers": "on or beside the defect", "formation_energy_in_hse06_ev": 2.11, "formation_energy_in_r2scan_ev": 2.07, "bonds_of_the_added_H": "O at 1.01, Hf at 2.49 Å", "atoms_with_most_spin": [{"atom": "H113", "spin": 0.31}, {"atom": "Hf34", "spin": 0.2, "from_the_added_atom_angstrom": 2.5, "bonds": "O at 1.95, O at 1.96, O at 2.06, O at 2.20, O at 2.34, H at 2.49 Å"}], "other_minima": [{"uncorrected_energy_over_this_in_hse06_ev": 0.14, "unpaired_electrons": 1}], "unpaired_electrons_tried_in_either_method": [1], "starts": {"HSE06": 2, "r²SCAN": 25}, "largest_force_ev_per_angstrom": 0.021, "relaxed_positions_of_atoms_that_moved_over_0.15_angstrom": {"O68": [1.24, 6.81, 1.18], "O88": [10.39, 3.84, 0.24], "H113": [10.21, 5.13, 10.78]}}, {"charge": "−1", "unpaired_electrons": 0, "lowest_of_the_charges_tried_at_fermi_levels": "above 3.09 eV", "formation_energy_in_hse06_ev": 3.57, "formation_energy_in_r2scan_ev": 2.68, "correction_included_in_hse06_ev": 0.14, "bonds_of_the_added_H": "Hf at 2.03, Hf at 2.23 Å", "unpaired_electrons_tried_in_either_method": [0], "starts": {"HSE06": 2, "r²SCAN": 18}, "largest_force_ev_per_angstrom": 0.008, "relaxed_positions_of_atoms_that_moved_over_0.15_angstrom": {"Hf34": [1.43, 6.02, 10.3], "Hf37": [10.73, 8.02, 0.65], "O67": [0.34, 9.06, 9.82], "O68": [1.28, 6.82, 1.24], "H113": [10.48, 6.64, 9.93]}}]}